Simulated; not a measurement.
{"material": "amorphous SiO₂/largely crystalline HfO₂ with an oxide layer of 75% La and 25% Li", "family": "dipole layers between amorphous silica and largely crystalline hafnia", "design": {"dopant": "La", "codopant": "Li", "share": 25}, "added_cations_1e14_per_cm2": {"La": 5.44, "Li": 1.81}, "method": "Learned potentials made this structure. NEP89 quenched the two films, and PET-MAD relaxed them, and then, with every mass set to 25 u, melted the middle of the stack at 5000 K, held it at 3200 K for 4.5 ps, cooled it to 1400 K in 9 ps and then to 100 K, and relaxed it. r²SCAN at 500 eV (PAW, Γ point, dipole correction) then relaxed it for up to 12 steps, towards 0.12 eV/Å. Atoms tagged 0 stayed where the potentials put them, and those tagged 2 moved as one body. The undoped stacks' and crystalline oxides' values were calculated beforehand in the DFT code, with the same PAW files. A threshold shift is the vacuum step of a blank, which is the same stack with a layer of HfO₂, less this stack's.", "check_against_measurements": "This method missed its check: for six elements, differences between mean shifts were 0.32 V off, where 0.25 was allowed and predicting no change gives 0.44. That supports a large change's direction, and not its size. The other quantities are unchecked. No measured shift was compared for Li.", "limits": "There is no silicon channel, gate metal or fixed charge, and the layer was put at the interface by hand. The potentials have no explicit long-range electrostatics. PET-MAD's energies favour large dipoles more than r²SCAN's do, so it probably exaggerates differences between layers. The slab's free faces can set its gap. The melt's height is fixed by an assumed volume for each oxide, which the added thickness mostly repeats.", "note": "This is one small glass. Its step scatters from glass to glass by 0.6 to 1.2 V, depending on the layer, so only the mean of many is a prediction. A state's shares are as the DFT code divides it among the atoms, and another division would give other shares.", "zero_of_the_shifts": "The blank only adds HfO₂ to HfO₂, which should shift nothing, yet its vacuum step lies 0.26 ± 0.05 V from that of the stack with no layer, for an unknown cause. So the zero of these shifts is unsure by about that much, and those from the blank were mostly more negative than the measured ones.", "threshold_shift_of_all_cells_V": {"mean": -0.738, "standard_error": 0.068, "cells": 127, "mean_from_the_stack_with_no_layer": -0.471}, "r2SCAN": {"vacuum_step_hafnia_less_silica_eV": -0.732, "slab_gap_eV": 4.297, "highest_filled_state_shares": {"Si": 0.01, "O": 0.88, "Hf": 0.0, "La": 0.1, "Li": 0.0}, "lowest_empty_state_shares": {"Si": 0.0, "O": 0.41, "Hf": 0.57, "La": 0.02, "Li": 0.0}, "threshold_shift_V": -1.351, "largest_force_left_eV_per_angstrom": 0.082, "dopants": {"La": {"effective_coordination_number": 5.24, "oxygen_bond_angstrom": 2.407, "share_of_its_oxygens_on_Si": 0.4, "share_of_its_oxygens_on_Hf": 0.68}, "Li": {"effective_coordination_number": 3.45, "oxygen_bond_angstrom": 1.997, "share_of_its_oxygens_on_Si": 0.29, "share_of_its_oxygens_on_Hf": 0.71}}, "Si_O_Si_bridges": 42, "oxygens_on_one_Si": 12, "O_O_bonds": 0}, "structure_from_the_learned_potentials": {"cell_angstrom": [10.5, 10.5, 29.0], "elements": "Si Si Si O O Si O Si O O O O O Si O Si O Si O O O Si O O Si O O O O O Si Si Si O Si Si O Si O O O O Si O Si O O O O O Si Si O O O Si Si O O O Si O O Si O O O O O O O O Hf O O O Hf O O O O O O O O O O O Hf Hf O O O O Hf O Hf Hf Hf Hf Hf O O O O Hf O Hf O Hf Hf O O O O Hf O O Hf O Hf Hf Hf O O Hf Hf O Hf Hf O O O O Hf O O O O O O O O O La O O O O O La O O La O Li Li La O O La La", "tags": "100000100111101010100010000011111100110000011010001111111110111101101000122212212212222111111221112121211212122211211122211221112212212111221221111111111111111111", "positions_angstrom": [[2.576, 6.418, 13.526], [4.351, 6.326, 8.8], [2.448, 8.462, 7.951], [2.838, 4.144, 6.111], [7.627, 9.33, 5.253], [5.653, 1.527, 7.701], [4.787, 1.027, 9.024], [7.677, 0.293, 5.948], [6.146, 0.677, 6.381], [5.876, 5.941, 14.651], [8.369, 6.564, 12.456], [4.048, 6.238, 10.393], [3.629, 7.555, 13.173], [7.079, 5.138, 6.054], [8.208, 0.586, 12.975], [1.261, 4.443, 6.361], [2.57, 4.086, 10.051], [0.442, 7.311, 6.302], [3.29, 0.007, 10.993], [1.574, 8.473, 6.568], [0.241, 3.421, 5.56], [9.214, 2.897, 5.876], [4.833, 4.509, 16.529], [8.537, 1.519, 5.217], [8.112, 7.9, 5.884], [5.745, 7.101, 8.642], [7.882, 7.853, 7.504], [10.353, 6.924, 7.753], [0.225, 3.144, 10.208], [0.907, 0.904, 11.582], [0.233, 7.246, 9.336], [0.474, 1.539, 10.124], [8.402, 7.423, 11.105], [0.561, 5.822, 10.063], [7.291, 6.694, 8.494], [4.309, 4.074, 6.79], [5.815, 1.796, 12.557], [7.142, 1.643, 13.541], [3.362, 9.729, 8.299], [4.557, 2.524, 7.102], [8.149, 4.062, 5.492], [8.451, 0.153, 7.366], [8.473, 1.536, 8.234], [9.772, 8.002, 10.401], [3.3, 0.425, 9.402], [7.405, 5.312, 7.645], [1.466, 8.292, 9.235], [3.285, 7.091, 7.866], [7.002, 2.208, 8.304], [9.685, 7.836, 5.449], [4.581, 2.804, 12.746], [4.636, 4.973, 15.022], [7.93, 6.394, 9.91], [2.535, 5.288, 12.354], [2.426, 10.269, 13.634], [2.409, 0.634, 12.251], [2.002, 10.072, 15.263], [9.436, 1.079, 9.576], [2.964, 0.405, 16.337], [4.376, 4.826, 8.224], [3.458, 4.896, 11.112], [3.157, 5.66, 14.905], [9.413, 7.325, 15.595], [1.057, 4.364, 9.567], [0.984, 4.418, 7.981], [1.828, 1.202, 9.196], [4.682, 3.975, 11.617], [9.368, 2.627, 7.474], [7.88, 8.668, 17.2], [7.318, 6.586, 5.319], [1.026, 5.926, 5.723], [5.529, 4.662, 5.864], [4.003, 1.21, 18.256], [3.82, 6.433, 21.96], [6.308, 1.187, 23.72], [3.82, 9.932, 21.962], [9.199, 1.442, 18.465], [6.35, 6.433, 21.763], [1.103, 6.429, 21.784], [0.019, 8.118, 20.22], [6.307, 4.684, 23.717], [3.508, 1.179, 23.78], [4.96, 0.959, 20.127], [8.747, 8.181, 23.783], [1.062, 4.68, 23.74], [6.308, 8.189, 23.713], [9.077, 2.926, 21.968], [6.881, 8.325, 14.796], [6.261, 9.928, 19.662], [7.299, 6.944, 16.186], [0.044, 4.758, 19.869], [0.185, 2.894, 18.026], [2.848, 6.135, 17.963], [6.349, 9.94, 21.759], [2.359, 6.43, 23.363], [5.163, 10.077, 17.939], [1.522, 6.424, 19.602], [9.146, 8.132, 18.634], [10.195, 1.178, 22.263], [1.126, 9.913, 19.723], [7.6, 9.931, 23.348], [5.107, 8.121, 20.044], [1.104, 9.931, 21.782], [8.178, 3.284, 18.453], [8.23, 6.216, 18.649], [2.359, 2.928, 23.363], [5.816, 6.806, 17.656], [10.192, 4.678, 22.266], [0.283, 4.872, 16.241], [7.6, 6.431, 23.35], [2.359, 9.93, 23.364], [9.077, 9.929, 21.966], [1.028, 6.643, 13.936], [8.817, 1.411, 16.543], [6.352, 2.929, 21.76], [1.413, 2.955, 19.637], [5.308, 2.688, 18.201], [7.622, 0.799, 19.402], [7.6, 2.927, 23.349], [3.507, 8.18, 23.779], [4.938, 4.682, 22.244], [4.057, 4.49, 18.408], [6.452, 6.632, 19.634], [1.104, 2.924, 21.781], [3.823, 2.931, 21.964], [0.731, 6.812, 15.941], [9.492, 4.728, 17.932], [2.766, 2.972, 17.972], [4.938, 8.184, 22.242], [4.94, 1.182, 22.243], [8.128, 5.016, 16.243], [1.063, 8.182, 23.74], [8.746, 4.677, 23.781], [0.322, 3.27, 13.962], [10.193, 8.18, 22.265], [2.373, 0.987, 19.45], [2.034, 8.505, 15.802], [10.473, 1.302, 20.16], [1.064, 1.182, 23.74], [8.75, 1.177, 23.782], [5.33, 4.94, 19.933], [9.077, 6.43, 21.971], [3.506, 4.682, 23.778], [7.665, 8.364, 19.937], [8.641, 10.021, 15.197], [2.348, 8.408, 19.216], [2.586, 4.623, 19.96], [10.173, 9.945, 18.308], [3.144, 2.047, 12.63], [4.622, 3.547, 14.198], [9.337, 4.825, 13.884], [6.643, 1.016, 14.968], [0.195, 6.767, 18.03], [6.884, 2.914, 16.343], [0.527, 0.204, 15.327], [6.595, 2.61, 19.776], [8.315, 10.319, 11.323], [5.906, 7.718, 12.922], [7.393, 8.664, 11.287], [7.678, 3.139, 13.916], [1.177, 2.58, 15.737], [3.893, 8.189, 17.446]]}, "structure_after_r2SCAN": {"cell_angstrom": [10.5, 10.5, 29.0], "elements": "Si Si Si O O Si O Si O O O O O Si O Si O Si O O O Si O O Si O O O O O Si Si Si O Si Si O Si O O O O Si O Si O O O O O Si Si O O O Si Si O O O Si O O Si O O O O O O O O Hf O O O Hf O O O O O O O O O O O Hf Hf O O O O Hf O Hf Hf Hf Hf Hf O O O O Hf O Hf O Hf Hf O O O O Hf O O Hf O Hf Hf Hf O O Hf Hf O Hf Hf O O O O Hf O O O O O O O O O La O O O O O La O O La O Li Li La O O La La", "tags": "100000100111101010100010000011111100110000011010001111111110111101101000122212212212222111111221112121211212122211211122211221112212212111221221111111111111111111", "positions_angstrom": [[2.452, 6.683, 13.38], [4.351, 6.326, 8.8], [2.448, 8.462, 7.951], [2.838, 4.144, 6.111], [7.627, 9.33, 5.253], [5.653, 1.527, 7.701], [4.784, 1.027, 9.008], [7.677, 0.293, 5.948], [6.146, 0.677, 6.381], [5.756, 6.236, 14.42], [8.246, 6.908, 12.432], [3.991, 6.336, 10.368], [3.49, 7.795, 12.934], [7.079, 5.138, 6.054], [8.063, 0.832, 12.877], [1.261, 4.443, 6.361], [2.52, 4.165, 10.058], [0.442, 7.311, 6.302], [3.291, 0.125, 10.978], [1.574, 8.473, 6.568], [0.241, 3.421, 5.56], [9.214, 2.897, 5.876], [4.774, 4.95, 16.413], [8.537, 1.519, 5.217], [8.112, 7.9, 5.884], [5.745, 7.101, 8.642], [7.882, 7.853, 7.504], [10.353, 6.924, 7.753], [0.18, 3.168, 10.168], [0.88, 0.962, 11.553], [0.208, 7.286, 9.33], [0.456, 1.571, 10.093], [8.334, 7.63, 11.011], [0.476, 5.853, 10.061], [7.291, 6.694, 8.494], [4.309, 4.074, 6.79], [5.649, 1.946, 12.563], [7.026, 1.905, 13.473], [3.362, 9.729, 8.299], [4.557, 2.524, 7.102], [8.149, 4.062, 5.492], [8.451, 0.153, 7.366], [8.473, 1.536, 8.234], [9.749, 8.114, 10.336], [3.283, 0.456, 9.374], [7.405, 5.312, 7.645], [1.476, 8.288, 9.238], [3.285, 7.091, 7.866], [7.002, 2.208, 8.304], [9.685, 7.836, 5.449], [4.46, 3.002, 12.743], [4.53, 5.295, 14.883], [7.942, 6.459, 9.912], [2.414, 5.461, 12.302], [2.485, 10.464, 13.593], [2.395, 0.788, 12.204], [1.938, 10.363, 15.171], [9.416, 1.092, 9.572], [2.821, 0.74, 16.264], [4.376, 4.826, 8.224], [3.37, 5.028, 11.106], [3.054, 5.986, 14.776], [9.32, 7.711, 15.488], [1.008, 4.407, 9.567], [0.984, 4.418, 7.981], [1.803, 1.224, 9.155], [4.62, 4.15, 11.606], [9.368, 2.627, 7.474], [7.778, 9.073, 17.038], [7.318, 6.586, 5.319], [1.026, 5.926, 5.723], [5.529, 4.662, 5.864], [3.885, 1.627, 18.136], [3.712, 6.875, 21.808], [6.2, 1.629, 23.567], [3.712, 10.375, 21.81], [9.12, 1.857, 18.315], [6.242, 6.876, 21.61], [0.995, 6.871, 21.632], [-0.106, 8.56, 20.066], [6.199, 5.126, 23.565], [3.4, 1.621, 23.628], [4.852, 1.394, 19.982], [8.639, 8.623, 23.631], [0.954, 5.122, 23.588], [6.199, 8.632, 23.56], [8.969, 3.368, 21.816], [6.751, 8.665, 14.643], [6.15, 10.355, 19.513], [7.197, 7.33, 16.043], [-0.072, 5.205, 19.74], [0.078, 3.335, 17.938], [2.719, 6.543, 17.814], [6.241, 10.382, 21.606], [2.251, 6.872, 23.211], [5.054, 10.508, 17.803], [1.41, 6.846, 19.46], [9.047, 8.549, 18.477], [10.087, 1.62, 22.111], [1.014, 10.337, 19.579], [7.492, 10.373, 23.195], [4.998, 8.554, 19.884], [0.996, 10.373, 21.63], [8.064, 3.697, 18.32], [8.119, 6.64, 18.496], [2.251, 3.371, 23.211], [5.72, 7.251, 17.512], [10.084, 5.12, 22.113], [0.143, 5.231, 16.104], [7.492, 6.873, 23.198], [2.251, 10.372, 23.212], [8.968, 10.371, 21.814], [0.916, 6.961, 13.797], [8.917, 1.906, 16.347], [6.244, 3.371, 21.608], [1.317, 3.386, 19.512], [5.188, 3.102, 18.052], [7.484, 1.218, 19.133], [7.492, 3.369, 23.197], [3.399, 8.622, 23.627], [4.83, 5.125, 22.092], [3.942, 4.905, 18.262], [6.348, 7.065, 19.486], [0.996, 3.366, 21.629], [3.715, 3.374, 21.812], [0.637, 7.154, 15.808], [9.374, 5.139, 17.803], [2.656, 3.385, 17.841], [4.829, 8.626, 22.089], [4.832, 1.625, 22.091], [7.995, 5.393, 16.1], [0.955, 8.624, 23.588], [8.638, 5.119, 23.629], [0.178, 3.592, 13.826], [10.085, 8.623, 22.113], [2.252, 1.415, 19.332], [1.97, 8.808, 15.713], [10.345, 1.72, 20.014], [0.956, 1.624, 23.588], [8.642, 1.619, 23.63], [5.223, 5.375, 19.775], [8.969, 6.872, 21.819], [3.398, 5.124, 23.626], [7.561, 8.798, 19.769], [8.575, 10.363, 15.109], [2.235, 8.828, 19.105], [2.477, 5.053, 19.826], [10.074, 10.372, 18.14], [3.025, 2.258, 12.545], [4.48, 3.796, 14.174], [9.172, 5.139, 13.791], [6.598, 1.335, 14.949], [0.085, 7.172, 17.885], [6.779, 3.288, 16.239], [0.45, 0.45, 15.103], [6.485, 3.051, 19.6], [8.201, 10.548, 11.224], [5.775, 8.046, 12.76], [7.312, 8.87, 11.036], [7.52, 3.428, 13.756], [0.901, 2.836, 15.639], [3.798, 8.609, 17.354]]}, "run_times": ["melt and quench of 2 cells with the learned potential PET-MAD, 64 runs (162 atoms): 2,010 to 5,324 s each on 4 vCPUs (AMD EPYC, Intel Xeon).", "r²SCAN relaxation, 127 runs (162 atoms): 122 to 1,111 s each on 16 vCPUs (AMD EPYC, Intel Xeon).", "HSE06 single point, 4 runs (162 atoms): 418 to 564 s each on 16 vCPUs (AMD EPYC)."]}